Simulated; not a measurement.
{"formula": "Sr2BiAlS5", "space_group": "Cmc2_1", "property": "orbital make-up of the electronic states", "method": {"name": "r²SCAN, with Löwdin's projections of the states", "program": "our DFT code", "known_error": "In our tests on 61 crystals, our DFT code and VASP agreed within 0.05 eV on a centre and 1 point on a share nine times in ten, but another choice of orbitals often changes a share by 10 to 60% of itself, and typically moves a centre by 0.1 eV, or by 0.3 for an early metal's d and 0.7 for a metal's p."}, "notes": ["Our DFT code projects the states on free atoms' orbitals, made orthogonal by Löwdin's method, and our own script averages over energy, so counts and shares are approximate.", "A shell's centre is the mean energy of the middle 80% of its filled states, over all its element's atoms, and its marks are the means around their 10% and 90% points. Its count includes its share of the bonds, so a formally empty shell has one too.", "Energies are from the valence-band top, and states are counted down to −17 eV. A shell may have gaps between its marks, so its centre is a mean and needn't be a level. Weight in a distant band can pull a mark far out, and the centre too.", "The shares of the highest filled and the lowest empty state are means over any states that are degenerate with them. Those within 0.3 eV can differ, since a flatter band nearby can outweigh that state.", "The rest of the states lies in shells that aren't named, such as most elements' outer s, or in no orbital, as between the atoms. Most metals' empty p shells aren't projected on, so their neighbours' counts and shares take in part of that weight.", "The empty d shell of Sr is projected on for the shares, and not for the counts.", "The d shell of Sr is wide enough to take in part of the neighbours' states, so its weight in the filled states can be too high.", "These states are calculated without spin–orbit coupling, which would split Bi 6p.", "The remaining notes are on the crystal's structure and ground state.", "Without spin–orbit coupling, the gap in r²SCAN of a compound of Pb, Bi or Po can be far wider than the real one, as it is in PbTe and Bi₂Te₃.", "With spin–orbit coupling a gap in r²SCAN is usually too narrow, so it needn't be nearer the real one than the gap without."], "values": {"filled_shells": {"Bi 6s": {"electrons_per_atom": 2.0, "centre_eV": -9.69, "lower_mark_eV": -13.3, "upper_mark_eV": -2.2}, "Bi 6p": {"electrons_per_atom": 2.2, "centre_eV": null, "lower_mark_eV": null, "upper_mark_eV": -1.9}, "Al 3p": {"electrons_per_atom": 1.7, "centre_eV": null, "lower_mark_eV": null, "upper_mark_eV": -2.1}, "S 3p": {"electrons_per_atom": 5.0, "centre_eV": -2.03, "lower_mark_eV": -4.1, "upper_mark_eV": -0.8}}, "shares_within_0.3_eV_of_the_valence_band_top_percent": {"S 3p": 80, "Bi 6s": 11, "Sr 4d": 3, "Bi 6p": 2, "Al 3p": 1, "the rest": 3}, "shares_within_0.3_eV_of_the_conduction_band_bottom_percent": {"Bi 6p": 42, "S 3p": 16, "Sr 4d": 10, "Al 3p": 9, "the rest": 24}, "shares_of_the_highest_filled_state_percent": {"S 3p": 79, "Bi 6s": 13, "Bi 6p": 2, "Sr 4d": 2, "Al 3p": 2, "the rest": 2}, "shares_of_the_lowest_empty_state_percent": {"Bi 6p": 39, "S 3p": 13, "Al 3p": 11, "Sr 4d": 11, "the rest": 26}}, "structure": {"cell": {"a": 3.971, "b": 17.741, "c": 12.581}, "sites": [["Sr", "4a", 0, 0.1115, 0], ["Sr", "4a", 0, 0.1262, 0.3504], ["Bi", "4a", 0, 0.2032, 0.646], ["Al", "4a", 0, 0.4505, 0.263], ["S", "4a", 0, 0.0245, 0.6716], ["S", "4a", 0, 0.2867, 0.9951], ["S", "4a", 0, 0.3271, 0.31], ["S", "4a", 0, 0.3484, 0.6729], ["S", "4a", 0, 0.4919, 0.9184]], "relaxed_in": "r²SCAN", "starting_structure": "a calculated one from the Alexandria database"}, "ground_state": {"method": "r²SCAN", "program": "our DFT code", "energy_above_hull_meV_per_atom": 12, "magnetic_order": "none"}, "notes_on_the_results": {"notes": ["Part of Bi 6p lies far down, among the s bands, which pull its lower mark down to −11.9 eV, and can pull its centre too, which comes out at −4.17 eV, so neither is given as a value.", "Part of Al 3p lies far down, among the s bands, which pull its lower mark down to −12.6 eV, and can pull its centre too, which comes out at −6.62 eV, so neither is given as a value."]}, "run_times": {"this_property": ["Our DFT code, r²SCAN single point with density of states, 2 runs (18 atoms, 147 k-points, 980-point k-mesh for the density of states): 1.9 min each on 16 vCPUs (AMD EPYC).", "Of these, the runs added for the analysis of the shells (methods run: r²SCAN) used 30 vCPU-minutes.", "Of these, the runs added for the analysis of the band edges (methods run: r²SCAN) used 30 vCPU-minutes.", "A calculation may also rest on runs that weren't added for it."]}}